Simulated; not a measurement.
{"formula": "Sr5Si2P", "space_group": "I4/mcm", "property": "relaxed structure and formation energy", "method": {"name": "r²SCAN", "program": "dft", "known_error": "On alloys and other crystals with few anions or none in our tests, it missed measured formation enthalpies by 0.05 eV per atom and volumes by 1.5% on average. Its competing phases and elements may have used any of our builds. Put on one zero, their energies agreed within 0.13 meV per atom in nine of ten, but about one magnetic run in fifty ended in another state."}, "notes": ["A learned potential took the relaxation's first steps, and DFT finished it. No distortion of lower symmetry was looked for, except any that an order of spins or orbitals brings, so the crystal may be unstable against one.", "A label such as Sr1 counts that element's sites, in the structure's order.", "The formation energy is relative to fcc Sr (ferromagnetic in r²SCAN, unlike the real metal; the moments lower that metal by about 8 meV per Sr atom), diamond Si and black P (measured enthalpies usually start from red P or else from white P, which lies higher).", "Our list of phases has no other structure of this formula, so none was compared.", "Its gap is called direct or indirect in the zone of the magnetic cell, which is twice as large as the crystal's primitive cell and folds its bands.", "r²SCAN can choose the wrong magnetic order, or give one to a crystal that really has none."], "values": {"formation_energy_eV_per_atom": -0.694, "energy_above_hull_meV_per_atom": 28, "cohesive_energy_eV_per_atom": 3.41, "band_gap_eV": 0.41, "gap_is_direct": false, "least_direct_gap_eV": 0.51, "density_g_per_cm3": 3.53, "volume_Å3_per_atom": 30.93, "magnetic_order": "antiferromagnetic", "kind_of_order_is_decided_in_this_method": true, "net_moment_μB_per_formula_unit": 0.0, "dimensions_of_bonding": 3, "is_polar": false, "nearest_neighbours_Å": {"Si–Si": 2.49, "Sr–Si": 3.22, "Sr–P": 3.38}, "neighbours": {"Sr1": "4 Si at 3.28 Å, 8 Sr at 3.70 Å and 2 P at 3.80 Å", "Sr2": "3 Si (2 at 3.22 and 1 at 3.30 Å), 2 P at 3.38 Å and 4 Sr (1 at 3.62, 2 at 3.70 and 1 at 4.01 Å)", "Si": "1 Si at 2.49 Å and 8 Sr (4 at 3.22, 2 at 3.28 and 2 at 3.30 Å)", "P": "10 Sr (8 at 3.38 and 2 at 3.80 Å)"}, "lowest_mixture_of_other_formulas": [{"formula": "Sr2Si", "space_group": "Pnma", "share_of_atoms": 0.562, "formation_energy_eV_per_atom": -0.463, "structure_is_from": "the Materials Project"}, {"formula": "Sr3P2", "space_group": "I-42d", "share_of_atoms": 0.312, "formation_energy_eV_per_atom": -1.259, "structure_is_from": "the Materials Project"}, {"formula": "SrSi", "space_group": "Cmcm", "share_of_atoms": 0.125, "formation_energy_eV_per_atom": -0.547, "structure_is_from": "the Materials Project"}], "energy_above_that_mixture_meV_per_atom": 28}, "structure": {"cell": {"a": 8.074, "c": 15.182}, "sites": [["Sr", "4c", 0, 0, 0], ["Sr", "16l", 0.1756, 0.6756, 0.1447], ["Si", "8h", 0.3909, 0.8909, 0], ["P", "4a", 0, 0, 0.25]], "relaxed_in": "r²SCAN", "before_relaxation": {"source": "a calculated one, made by putting other elements into a structure from the Materials Project or the Crystallography Open Database and relaxing it with the learned potential PET-OMat", "space_group": "I4/mcm", "cell": {"a": 8.081, "c": 15.319}, "sites": [["Sr", "4c", 0, 0, 0], ["Sr", "16l", 0.176, 0.676, 0.1443], ["Si", "8h", 0.3901, 0.8901, 0], ["P", "4a", 0, 0, 0.25]]}}, "notes_on_the_results": {"notes": ["The hull is built from a list of measured and predicted phases of these elements, in the same method. Most of those were relaxed by a learned potential and then loosely by DFT, which in a few left the potential's cell as it was. Unlike the crystal, the competing phases and elements weren't searched for opposed orders of spins that no one atom holds, which could lower some of them.", "The relaxed crystal is itself among the listed phases, one from Alexandria.", "Each spin is spread over several atoms or lies between them. The spin density's absolute value adds up to 0.92 μB per formula unit, and the moments within atomic spheres, without their signs, to 0.22. The state that counts as parallel spins has a net moment of 0.98 μB per formula unit."]}, "run_times": {"relaxation_and_ground_state": ["The learned potential PET-MAD, first guess at the structure, which DFT may not use (16 atoms): 12 s on 4 vCPUs (AMD EPYC).", "r²SCAN single point, 12 runs: from 8 s (16 atoms, 16 k-points, spin-polarised) to 94 s (16 atoms, 75 k-points, spin-polarised, light settings) on 4 vCPUs, summing to 7.7 min.", "r²SCAN relaxation, 2 runs (16 atoms, 75 k-points, 5 steps): 33 s (spin-polarised) and 36 s on 4 vCPUs (Intel Xeon).", "r²SCAN single point, 14 runs (spin-polarised): from 15 s (16 atoms, 32 k-points, light settings) to 6.6 min (32 atoms, 100 k-points) on 4 vCPUs (Intel Xeon), summing to 21 min.", "r²SCAN single point, 2 runs (32 atoms, 108 k-points, spin-polarised): 58 s to 2.7 min each on 16 vCPUs (Intel Xeon).", "r²SCAN single point with band energies (32 atoms, 100 k-points, bands at 25 k-points, spin-polarised): 5.2 min on 16 vCPUs (Intel Xeon).", "r²SCAN single point with band energies (32 atoms, 100 k-points, bands at 10 k-points, spin-polarised): 3.8 min on 4 vCPUs (Intel Xeon).", "Together these used 4.6 vCPU-hours."]}}